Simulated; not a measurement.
{"formula": "SrBePF", "space_group": "P4/nmm", "property": "refractive index and optical absorption", "method": {"name": "r²SCAN by independent particles, moved to HSE06's gap, without excitons, local fields, phonons or spin–orbit coupling", "program": "dft", "known_error": "In our tests on 54 crystals with direct gaps over 1.2 eV, it missed the refractive index measured below the gap by 3% on average, while Abbe numbers were about a quarter too high, and absorption near the edge was often only half the measured."}, "notes": ["The onsets share the error of HSE06's gap. In our tests on 150 semiconductors to which it gave 1 to 4 eV, HSE06 missed the measured gap by 0.3 eV on average, and was up to about 1 eV too narrow in ionic ones.", "The remaining notes are on the crystal's structure and ground state.", "The gap in r²SCAN is typically 20 to 30% too narrow, by our tests."], "caution": "Some of these results are doubtful; see the notes after them.", "structure": {"origin_choice": 2, "cell": {"a": 3.83, "c": 8.908}, "sites": [["Sr", "2c", 0.25, 0.25, 0.3311], ["Be", "2a", 0.75, 0.25, 0], ["P", "2c", 0.25, 0.25, 0.8624], ["F", "2b", 0.75, 0.25, 0.5]], "relaxed_in": "r²SCAN", "starting_structure": "a calculated one, made by putting other elements into a structure from the Materials Project or the Crystallography Open Database and relaxing it with the learned potential PET-OMat"}, "values": {"refractive_index_at_long_wavelengths": 2.44, "electronic_permittivity": 5.94, "refractive_index_at_589_nm": 2.62, "refractive_index_at_589_nm_by_polarisation": {"across c": 2.72, "along c": 2.39}, "birefringence_at_long_wavelengths": 0.237, "birefringence_at_589_nm": 0.339, "abbe_number": null, "onset_of_direct_absorption_at_1_per_μm_eV": 2.77, "onset_above_band_gap_eV": 0.76, "onset_of_direct_absorption_at_10_per_μm_eV": 3.12, "direct_absorption_at_589_nm_per_μm": 0.026, "efficiency_of_an_ideal_solar_cell_0.5_μm_thick_by_direct_absorption_percent": 7.3}, "ground_state": {"method": "r²SCAN", "program": "dft", "energy_above_hull_meV_per_atom": 0, "magnetic_order": "none"}, "notes_on_the_results": {"notes": ["Every transition is moved up by 0.32 eV, which makes the least direct gap 2.02 eV, as in HSE06. That is also its band gap.", "The transition across r²SCAN's least direct gap, at Γ, is forbidden or nearly so: its Kane energy 2|p|²/m is under 0.01 eV. The first transition at that point whose mean Kane energy is 1 eV or more lies 1.09 eV higher.", "Direct absorption that is under 1 per μm, but can still matter in a thick piece, begins at the least direct gap of 2.02 eV.", "Some polarisation reaches 1 per μm at 2.77 eV, and at 3.26 eV all of them do, a spread of 0.50 eV. By axis, it is first reached at 2.77 eV across c and 3.26 eV along c.", "Up to 9 eV, the mean ε₂, smoothed by 0.1 eV, has peaks of 13 at 5.1 eV and 17 at 5.9 eV.", "Light of 589 nm lies above the direct gap, so the index there is the real part of a complex one, which we haven't tested and which can change fast with the wavelength. The mean index rises by 0.1691 from 656 to 486 nm, for an Abbe number of 9.6, which doesn't count, since the crystal absorbs at or near those wavelengths.", "Sunlight (AM1.5G) offers 14.2 mA/cm² above the band gap of 2.02 eV, of which a film 500 nm thick on a mirror, with no reflection at its front, absorbs 4.7. With only the radiative loss of a perfect absorber with that gap, a film's efficiency would be 7.3%."]}, "run_times": {"this_property": ["HSE06 single point (8 atoms, 72 k-points): 5 s on 16 vCPUs (AMD EPYC).", "r²SCAN single point with independent-particle optics (8 atoms, 128 k-points, 62 bands, k·p interpolation between the k-points): 20 s on 4 vCPUs (Intel Xeon).", "r²SCAN single point with independent-particle optics (8 atoms, 128 k-points, 1 k-point for the optics, 23 empty bands): 6 s on 4 vCPUs (Intel Xeon).", "Together these used 3.1 vCPU-minutes."]}}